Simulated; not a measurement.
{"title": "On SrF₂(111), one Sr atom takes 1 OCH₃ in exchange for the surface's halide", "sort": "ligand exchange", "process": "A model of a step in thermal atomic layer etching. Materials and reagents are varied systematically, so this pair needn't be a known or workable etch.", "surface": "SrF₂(111). The reacting atom is one of the top Sr atoms, chosen for its low coordination. It starts with 7 F as neighbours, of which no F is terminal.", "notation": "Each energy is that of its equation's right side less the left, so it's negative where energy is released. What isn't in square brackets is a gas.", "series": [{"series": "On fluorides and fluorinated surfaces, a metal atom takes 1 OCH₃ in exchange for the surface's halide", "what_changes": "the surface", "here": "SrF₂(111)"}, {"series": "On the (111) face of a fluorite difluoride, a metal atom takes 1 OCH₃ in exchange for the surface's halide", "what_changes": "the compound", "here": "SrF₂"}, {"series": "On SrF₂(111), one Sr atom takes 1 of an anionic ligand in exchange for the surface's halide", "what_changes": "the ligand", "here": "OCH₃"}, {"series": "On SrF₂(111), one Sr atom takes one OCH₃ after another", "what_changes": "their number", "here": 1}], "method": {"slab": "The slab was cut from the crystal, at r²SCAN+rVV10's lattice, as a stoichiometric and nonpolar one whose ending the learned potential PET-MAD chose. Both its sides were relaxed in r²SCAN+rVV10 before its lowest atoms were held. For this record DFT relaxed all but the 18 held atoms of the slab's 81 (Sr₂₇F₅₄), in a periodic cell of 12.23 by 12.23 Å at 60° (1.29 nm²) that is 27.5 Å high.", "dft": "Plane-wave PAW DFT in our DFT code, with a cutoff of 570 eV (around which the plane waves fade out), the Γ point alone, Gaussian smearing of 0.02 eV and a dipole correction. Each gas is one molecule in a box, at the same cutoff. Structures were converged on r²SCAN+rVV10's own forces, to 0.03 eV/Å unless a doubt says otherwise, by our optimiser, in which a learned potential only chooses the next point. Each energy is then a single point with a search for lower electronic states, magnetic ones included. The values in HSE06-D3(BJ), rev-vdW-DF2, RPBE and ωB97M-V are such single points on r²SCAN+rVV10's structures, and not those methods' own minima or saddles. RPBE has no dispersion term, so can put a state that dispersion binds, as it does a large adsorbed molecule, far too high.", "search": "Each changed surface was searched with the potential PET-MAD-S 1.6, learned from r²SCAN without spin, with D3(BJ) added, in 144 to 480 relaxations from random starts, short hot dynamics, ligands placed anew and hops of anions. Only forms in which every ligand is whole and bonded to the reacting atom, and no other metal atom has moved by over 1.6 Å, were counted. Those counts include a deeper search, from new starts and with more moves of anions, for the surface without its Sr atom and 2 F. The vacancy was also searched without the limit on moves, which gained 0.1 eV at most. Molecules' shapes and spins were searched with the learned potential OrbMol-v2. DFT relaxed the lowest one or few of each, and its own lowest is given. A lower form may exist.", "crystal": "The bulk crystal is SrF₂ in the space group Fm-3m, relaxed in r²SCAN+rVV10, with a 6×6×6 mesh of k-points."}, "known_errors": ["This sort missed our check against the temperatures at which chlorosilanes and TiCl₄ begin to etch fluoride powders, which tests only an order. Over 17 cases, the energy of an atom's whole removal from one flat face in r²SCAN+rVV10 put 28 of 38 like pairs (74%) in the measured order, where the mark was 75% and chance gives 50%. Those cases rest on seven slabs, and no other ligand or sort of surface was tested.", "A search with twice the effort and another seed led DFT to a form of one of the changed surfaces over 0.1 eV lower in 11 of 46 repeated cases (by up to 1.33 eV). Those repeats were made without any deeper search. On halides, slabs with 1.5 to 2.1 times the atoms changed 12 cases' energies by 0.076 eV on average (2.1% of their mean size), and by at most 0.22. VASP, on the same structures and where it found the same total moments, changed 26 cases' energies by 0.035 eV on average (1.3% of their mean size), and by at most 0.18. A finer k-mesh changed 24 cases' energies by 0.007 eV on average (0.2% of their mean size), and by at most 0.08.", "With two or more ligands on the atom, one search alone can miss a far lower form. ", "Molecules and crystals passed our check of the changes between like cases, against measured or tabulated enthalpies, which include the vibrations that these energies lack. r²SCAN+rVV10's mean errors, with their shares of the enthalpies' mean size, were 0.17 eV (5%) for 19 sublimations of halides, 0.10 eV (9%) for 13 gaseous dimers and adducts, 0.31 eV (33%) for 9 gas reactions that each exchange two to four F for Cl (half of it from InF₃ alone) and 0.33 eV (35%) for 4 reactions that form gaseous acetylacetonates. In the first two groups its values mostly lie above the enthalpies. On r²SCAN+rVV10's structures the four shares were 4, 8, 50 and 52% in HSE06-D3(BJ); 11, 10, 39 and 46% in rev-vdW-DF2; 43, 42, 41 and 53% in RPBE; 4, 5, 35 and 24% in ωB97M-V.", "Energies are electronic ones, extrapolated to no smearing, with no zero-point, thermal or entropy terms and no spin–orbit coupling. They hold for this slab and coverage, and the slab's size wasn't varied for this case.", "These are differences between minima. No barrier was calculated, nor any decomposition of the ligands, and each gas is the one written molecule, though some would condense or form larger ones."], "values": [{"quantity": "energy to take up the last ligand from its acid", "definition": "[the starting surface] + CH₃OH → [the surface with 1 OCH₃ on its Sr atom and 1 F fewer] + HF", "eV": {"r²SCAN+rVV10": 0.89, "HSE06-D3(BJ)": 0.79, "rev-vdW-DF2": 0.84, "RPBE": 1.0, "ωB97M-V": 0.88}, "agreement": "The 4 methods with dispersion agree on the sign, and span 0.10 eV, or 11% of r²SCAN+rVV10's value. RPBE, without dispersion, has the same sign as r²SCAN+rVV10."}, {"quantity": "energy for the atom to leave with its ligands", "definition": "[the surface with 1 OCH₃ on its Sr atom and 1 F fewer] → [the surface without its Sr atom and 2 F] + SrF(OCH₃)", "eV": {"r²SCAN+rVV10": 6.61, "HSE06-D3(BJ)": 6.54, "rev-vdW-DF2": 6.07, "RPBE": 4.78, "ωB97M-V": 6.7}, "agreement": "The 4 methods with dispersion agree on the sign, and span 0.63 eV, or 10% of r²SCAN+rVV10's value. RPBE, without dispersion, has the same sign as r²SCAN+rVV10."}, {"quantity": "energy for the atom to leave as its plain halide", "definition": "[the starting surface] → [the surface without its Sr atom and 2 F] + SrF₂", "eV": {"r²SCAN+rVV10": 6.8, "HSE06-D3(BJ)": 6.65, "rev-vdW-DF2": 6.22, "RPBE": 5.05, "ωB97M-V": 6.88}, "agreement": "The 4 methods with dispersion agree on the sign, and span 0.66 eV, or 10% of r²SCAN+rVV10's value. RPBE, without dispersion, has the same sign as r²SCAN+rVV10."}, {"quantity": "energy of the whole removal from this site", "definition": "[the starting surface] + CH₃OH → [the surface without its Sr atom and 2 F] + SrF(OCH₃) + HF", "eV": {"r²SCAN+rVV10": 7.51, "HSE06-D3(BJ)": 7.33, "rev-vdW-DF2": 6.91, "RPBE": 5.78, "ωB97M-V": 7.58}, "agreement": "The 4 methods with dispersion agree on the sign, and span 0.67 eV, or 9% of r²SCAN+rVV10's value. RPBE, without dispersion, has the same sign as r²SCAN+rVV10."}, {"quantity": "energy of the whole removal from the bulk crystal", "definition": "[one Sr atom's share of the bulk crystal] + CH₃OH → SrF(OCH₃) + HF", "eV": {"r²SCAN+rVV10": 5.35, "HSE06-D3(BJ)": 5.26, "rev-vdW-DF2": 4.89, "RPBE": 4.02, "ωB97M-V": 5.34}, "agreement": "The 4 methods with dispersion agree on the sign, and span 0.46 eV, or 9% of r²SCAN+rVV10's value. RPBE, without dispersion, has the same sign as r²SCAN+rVV10."}, {"quantity": "energy to take up the last ligand from another reagent", "definition": "[the starting surface] + Si(CH₃)₃(OCH₃) → [the surface with 1 OCH₃ on its Sr atom and 1 F fewer] + SiF(CH₃)₃", "eV": {"r²SCAN+rVV10": 0.35, "HSE06-D3(BJ)": 0.28, "rev-vdW-DF2": 0.34, "RPBE": 0.39, "ωB97M-V": 0.36}, "agreement": "The 4 methods with dispersion agree on the sign, and span 0.08 eV, or 23% of r²SCAN+rVV10's value. RPBE, without dispersion, has the same sign as r²SCAN+rVV10."}, {"quantity": "energy of the whole removal from this site by that reagent", "definition": "[the starting surface] + Si(CH₃)₃(OCH₃) → [the surface without its Sr atom and 2 F] + SrF(OCH₃) + SiF(CH₃)₃", "eV": {"r²SCAN+rVV10": 6.96, "HSE06-D3(BJ)": 6.82, "rev-vdW-DF2": 6.41, "RPBE": 5.17, "ωB97M-V": 7.06}, "agreement": "The 4 methods with dispersion agree on the sign, and span 0.65 eV, or 9% of r²SCAN+rVV10's value. RPBE, without dispersion, has the same sign as r²SCAN+rVV10."}], "states": {"about": "All of these are r²SCAN+rVV10's, unless a key names another method. An atom's number is its place in the cell, and a bonded neighbour is any atom within about 1.3 times the sum of the covalent radii. A slab's gap and edges are those of the whole thin slab at its k-points, surface states and underside included, so they aren't the material's own. Where a molecule has no bound empty level, its LUMO is a state of its box. The dipole is the whole cell's, and is positive where its positive end is on top. Numbers differ from state to state. Positions are those of the reacting atom, its ligands and their bonded neighbours, or of the atoms around a vacancy, with the vacuum along +z.", "each": [{"state": "the starting surface", "formula": "Sr₂₇F₅₄", "bonded_neighbours_Å": {"Sr21": "F45 2.47, F70 2.49, F71 2.49, F65 2.49, F43 2.50, F63 2.50, F44 2.50"}, "bonds_that_tie_it_to_the_surface_Å": {"Sr21": [2.47, 2.49, 2.49, 2.49, 2.5, 2.5, 2.5]}, "bader_charges_e": {"Sr21": 1.72}, "gap_eV": {"r²SCAN+rVV10": 7.2, "HSE06-D3(BJ)": 8.32}, "band_edges_from_the_vacuum_eV": {"r²SCAN+rVV10": {"highest_filled": -8.15, "lowest_empty": -0.95}, "HSE06-D3(BJ)": {"highest_filled": -9.22, "lowest_empty": -0.9}}, "dipole_e_Å": 0.0, "positions_Å": "Sr21 10.19 3.53 13.45; F43 10.19 1.17 12.61; F44 12.23 4.70 12.61; F45 10.19 3.53 10.98; F63 8.15 4.70 12.61; F65 12.23 2.35 14.26; F70 10.19 5.88 14.25; F71 8.15 2.35 14.26"}, {"state": "the surface with 1 OCH₃ on its Sr atom and 1 F fewer", "formula": "Sr₂₇CH₃OF₅₃", "other_starts_relaxed_by_dft_lie_higher_by_eV": [0.0], "bonded_neighbours_Å": {"Sr21": "F45 2.48, F70 2.49, F65 2.49, F63 2.50, F43 2.50, F44 2.50, O81 2.57, C82 3.19"}, "bonds_that_tie_it_to_the_surface_Å": {"Sr21": [2.48, 2.49, 2.49, 2.5, 2.5, 2.5]}, "ligands'_bonds_to_metal_atoms_Å": ["OCH₃: O81–Sr19 2.56, O81–Sr21 2.57, O81–Sr24 2.57"], "rise_from_its_starting_place_Å": 0.0, "bader_charges_e": {"Sr21": 1.71, "O81": -1.3, "sum over the ligands": -0.83}, "gap_eV": {"r²SCAN+rVV10": 5.07, "HSE06-D3(BJ)": 5.94}, "band_edges_from_the_vacuum_eV": {"r²SCAN+rVV10": {"highest_filled": -5.99, "lowest_empty": -0.91}, "HSE06-D3(BJ)": {"highest_filled": -6.82, "lowest_empty": -0.88}}, "dipole_e_Å": 0.05, "positions_Å": "Sr19 6.11 3.53 13.46; Sr21 10.19 3.53 13.45; Sr24 8.15 0.00 13.45; F43 10.18 1.18 12.60; F44 12.23 4.71 12.61; F45 10.19 3.53 10.97; F63 8.15 4.69 12.60; F65 12.22 2.35 14.26; F70 10.19 5.88 14.26; O81 8.15 2.35 14.47; C82 8.42 2.37 15.84; H83 9.37 2.87 16.09; H84 7.65 2.89 16.43; H85 8.51 1.35 16.28"}, {"state": "CH₃OH", "formula": "CH₄O", "bonded_neighbours_Å": {"H1": "O2 0.96"}, "bader_charges_e": {"H1": 0.56, "O2": -1.11}}, {"state": "HF", "formula": "HF", "bonded_neighbours_Å": {"H1": "F2 0.92"}, "bader_charges_e": {"H1": 0.72, "F2": -0.72}}, {"state": "the surface without its Sr atom and 2 F", "formula": "Sr₂₆F₅₂", "other_starts_relaxed_by_dft_lie_higher_by_eV": [0.28, 0.48], "bonded_neighbours_Å": {"F62": "Sr20 2.35, Sr19 2.44, Sr18 2.46", "F42": "Sr26 2.36, Sr23 2.44, Sr8 2.46", "F43": "Sr21 2.41, Sr24 2.41, Sr9 2.51", "F44": "Sr9 2.38, Sr18 2.38, Sr8 2.38", "F68": "Sr19 2.34, Sr23 2.34", "Sr20": "F62 2.35, F50 2.39, F51 2.41, F69 2.43, F52 2.46, F65 2.49", "Sr26": "F42 2.36, F50 2.38, F53 2.41, F63 2.43, F56 2.46, F65 2.48", "Sr24": "F58 2.36, F61 2.40, F43 2.41, F67 2.44, F56 2.46, F64 2.47"}, "gap_eV": {"r²SCAN+rVV10": 5.98, "HSE06-D3(BJ)": 7.01}, "dipole_e_Å": 0.24, "positions_Å": "Sr20 8.00 7.05 13.36; Sr24 8.29 14.25 13.37; Sr26 6.03 10.44 13.36; F42 4.12 11.61 12.62; F43 6.28 15.40 12.67; F44 10.20 3.54 10.73; F62 8.04 4.81 12.62; F68 7.66 2.07 14.63"}, {"state": "SrF(OCH₃)", "formula": "SrCH₃OF", "bonded_neighbours_Å": {"Sr1": "F2 2.12, O3 2.15"}, "bader_charges_e": {"Sr1": 1.66, "F2": -0.84, "O3": -1.33}, "homo_lumo_gap_eV": {"r²SCAN+rVV10": 3.78, "HSE06-D3(BJ)": 4.2}, "positions_Å": "Sr1 7.50 6.40 9.65; F2 7.05 6.81 11.69; O3 7.93 7.73 8.02; C4 8.19 8.74 7.11; H5 8.59 8.35 6.16; H6 7.28 9.31 6.86; H7 8.92 9.47 7.49"}, {"state": "SrF₂", "formula": "SrF₂", "bonded_neighbours_Å": {"Sr1": "F3 2.11, F2 2.11"}, "bader_charges_e": {"Sr1": 1.68, "F3": -0.84}}, {"state": "Si(CH₃)₃(OCH₃)", "formula": "SiC₄H₁₂O", "bonded_neighbours_Å": {"Si1": "O14 1.65, C6 1.86, C10 1.87, C2 1.87"}, "bader_charges_e": {"Si1": 3.05, "C10": -0.73, "O14": -1.42}}, {"state": "SiF(CH₃)₃", "formula": "SiC₃H₉F", "bonded_neighbours_Å": {"Si1": "F2 1.61, C11 1.86, C3 1.86, C7 1.86"}, "bader_charges_e": {"Si1": 3.06, "F2": -0.88, "C11": -0.75}}]}, "run_times": ["r²SCAN+rVV10 relaxation in our DFT code, with the learned potential PET-MAD choosing the steps, 9 runs (78 to 85 atoms): 25 to 103 s each on 16 vCPUs (AMD EPYC, Intel Xeon).", "r²SCAN+rVV10 single point in our DFT code, with a search for lower electronic states, 9 runs (78 to 85 atoms): 33 to 145 s each on 16 vCPUs (AMD EPYC, Intel Xeon).", "search for low forms with the learned potential PET-MAD and D3(BJ), 5 runs (78 to 85 atoms): 1,191 to 2,594 s each on 16 vCPUs (AMD EPYC, Intel Xeon).", "search for low forms with the learned potential PET-MAD and D3(BJ) (81 atoms): 1,567 s on 32 vCPUs (AMD EPYC).", "rev-vdW-DF2 single point in our DFT code, with a search for lower electronic states, 4 runs (78 to 85 atoms): 29 to 120 s each on 16 vCPUs (AMD EPYC, Intel Xeon).", "RPBE single point in our DFT code, with a search for lower electronic states, 4 runs (78 to 85 atoms): 20 to 160 s each on 16 vCPUs (AMD EPYC, Intel Xeon).", "HSE06-D3(BJ) single point in our DFT code, with a search for lower electronic states, 3 runs (78 to 81 atoms): 13 to 14 s each on one H200.", "ωB97M-V single point in our DFT code, with a search for lower electronic states, 2 runs (78 to 81 atoms): 20 to 23 s each on one H200.", "HSE06-D3(BJ) single point in our DFT code, with a search for lower electronic states (85 atoms): 14 s on one H100.", "ωB97M-V single point in our DFT code, with a search for lower electronic states, 2 runs (78 to 85 atoms): 22 to 32 s each on one H100.", "search for a molecule's low forms with the learned potential OrbMol-v2, 6 runs (2 to 18 atoms): 8 to 34 s each on 8 vCPUs (AMD EPYC, Intel Xeon).", "r²SCAN+rVV10 relaxation of a molecule in our DFT code, with the learned potential OrbMol-v2 choosing the steps, 6 runs (2 to 18 atoms): 12 to 34 s each on 16 vCPUs (AMD EPYC).", "r²SCAN+rVV10 single point of a molecule in our DFT code, with a search for lower electronic states, 6 runs (2 to 18 atoms): 29 to 65 s each on 8 vCPUs (AMD EPYC, AMD EPYC 9755).", "rev-vdW-DF2 single point of a molecule in our DFT code, with a search for lower electronic states, 6 runs (2 to 18 atoms): 18 to 74 s each on 8 vCPUs (AMD EPYC, Intel Xeon).", "RPBE single point of a molecule in our DFT code, with a search for lower electronic states, 6 runs (2 to 18 atoms): 9 to 23 s each on 8 vCPUs (AMD EPYC, AMD EPYC 9755).", "HSE06-D3(BJ) single point of a molecule in our DFT code, with a search for lower electronic states, 4 runs (2 to 14 atoms): 19 to 38 s each on 8 vCPUs (AMD EPYC).", "ωB97M-V single point of a molecule in our DFT code, with a search for lower electronic states, 3 runs (2 to 6 atoms): 66 to 80 s each on 8 vCPUs (AMD EPYC).", "HSE06-D3(BJ) single point of a molecule in our DFT code, with a search for lower electronic states (7 atoms): 11 s on one H100.", "ωB97M-V single point of a molecule in our DFT code, with a search for lower electronic states (7 atoms): 17 s on one H100.", "HSE06-D3(BJ) single point of a molecule in our DFT code, with a search for lower electronic states (18 atoms): 10 s on one H200.", "ωB97M-V single point of a molecule in our DFT code, with a search for lower electronic states, 2 runs (14 to 18 atoms): 18 to 20 s each on one H200.", "a run of our DFT code that needed more memory (14 atoms): 55 s on 8 vCPUs (AMD EPYC).", "r²SCAN+rVV10 single point of the bulk crystal in our DFT code, with a search for lower electronic states (3 atoms): 4 s on 16 vCPUs (AMD EPYC).", "rev-vdW-DF2 single point of the bulk crystal in our DFT code, with a search for lower electronic states (3 atoms): 4 s on 16 vCPUs (AMD EPYC).", "RPBE single point of the bulk crystal in our DFT code, with a search for lower electronic states (3 atoms): 3 s on 16 vCPUs (AMD EPYC).", "HSE06-D3(BJ) single point of the bulk crystal in our DFT code, with a search for lower electronic states (3 atoms): 30 s on 16 vCPUs (AMD EPYC).", "ωB97M-V single point of the bulk crystal in our DFT code, with a search for lower electronic states (3 atoms): 18 s on one H200."]}